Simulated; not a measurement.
{"formula": "La8Ge5Bi", "space_group": "I-4", "property": "orbital make-up of the electronic states", "method": {"name": "r²SCAN, with Löwdin's projections of the states", "program": "our DFT code", "known_error": "In our tests on 61 crystals, our DFT code and VASP agreed within 0.05 eV on a centre and 1 point on a share nine times in ten, but another choice of orbitals often changes a share by 10 to 60% of itself, and typically moves a centre by 0.1 eV, or by 0.3 for an early metal's d and 0.7 for a metal's p."}, "notes": ["Our DFT code projects the states on free atoms' orbitals, made orthogonal by Löwdin's method, and our own script averages over energy, so counts and shares are approximate.", "A shell's centre is the mean energy of the middle 80% of its filled states, over all its element's atoms, and its marks are the means around their 10% and 90% points. Its count includes its share of the bonds, so a formally empty shell has one too.", "Energies are from the Fermi level, and states are counted down to −12 eV, or −17 for La 5d, Ge 4s, Ge 4p, Bi 6s and Bi 6p. A shell may have gaps between its marks, so its centre is a mean and needn't be a level. Weight in a distant band can pull a mark far out, and the centre too.", "Densities of states are of both spins, and are converged to about 5%, except beside narrow peaks and in dips. Those at the Fermi level are averaged over about 0.1 eV, so beside a steep edge they take in its tail.", "The rest of the states lies in shells that aren't named, such as most elements' outer s, or in no orbital, as between the atoms. Most metals' empty p shells aren't projected on, so their neighbours' counts and shares take in part of that weight.", "The d shell of La is wide enough to take in part of the neighbours' states, so its weight in the filled states and at the Fermi level can be too high.", "The f shell of La is empty in the free atom, so its count is mixed in from other states, and its weight in the filled states and at the Fermi level depends much on the projection.", "These states are calculated without spin–orbit coupling, which would split Bi 6p."], "structure": {"cell": {"a": 9.5, "c": 9.442}, "sites": [["La", "8g", 0.0647, 0.3118, 0.9359], ["La", "8g", 0.0687, 0.1703, 0.3131], ["Ge", "2a", 0, 0, 0], ["Ge", "8g", 0.1268, 0.2497, 0.624], ["Bi", "2c", 0, 0.5, 0.25]], "relaxed_in": "r²SCAN", "starting_structure": "a calculated one from the Alexandria database"}, "values": {"filled_shells": {"La 5d": {"electrons_per_atom": 2.0, "centre_eV": null, "lower_mark_eV": null, "upper_mark_eV": -0.7}, "La 4f": {"electrons_per_atom": 0.1, "centre_eV": -1.39, "lower_mark_eV": -3.9, "upper_mark_eV": -0.6}, "Ge 4s": {"electrons_per_atom": 1.4, "centre_eV": -7.82, "lower_mark_eV": -8.1, "upper_mark_eV": -7.3}, "Ge 4p": {"electrons_per_atom": 3.0, "centre_eV": -1.62, "lower_mark_eV": -2.7, "upper_mark_eV": -0.9}, "Bi 6s": {"electrons_per_atom": 1.5, "centre_eV": -10.97, "lower_mark_eV": -11.0, "upper_mark_eV": -10.7}, "Bi 6p": {"electrons_per_atom": 3.6, "centre_eV": -2.53, "lower_mark_eV": -3.2, "upper_mark_eV": -1.3}}, "states_at_the_fermi_level_per_eV_per_atom": 0.62, "mean_states_per_eV_per_atom_in_ranges_from_the_fermi_level": {"−1.5 to 0 eV": 0.7, "−0.3 to 0 eV": 0.24, "0 to 0.3 eV": 1.06, "0 to 1.5 eV": 1.1}, "shares_at_the_fermi_level_percent": {"La 5d": 83, "La 4f": 6, "Ge 4p": 5, "Bi 6p": 1, "the rest": 4}, "states_at_the_fermi_level_per_eV_per_atom_of_its_element": {"La 5d": 0.9, "La 4f": 0.066, "Ge 4s": 0.008, "Ge 4p": 0.093, "Bi 6s": 0.005, "Bi 6p": 0.063}}, "ground_state": {"method": "r²SCAN", "program": "our DFT code", "energy_above_hull_meV_per_atom": 11, "magnetic_order": "none"}, "notes_on_the_results": {"notes": ["Part of La 5d lies far down, among the s bands, which pull its lower mark down to −6.2 eV, and can pull its centre too, which comes out at −2.02 eV, so neither is given as a value.", "Within 1.5 eV of the Fermi level the density of states, per eV and atom and averaged over about 0.1 eV, is highest (2.24) at the upper end of that range. Within 1.5 eV of the Fermi level it is lowest (0.018) at −0.35 eV."]}, "run_times": {"this_property": ["Our DFT code, r²SCAN single point with density of states (14 atoms, 6×6×6 k-mesh, 10×10×10 k-mesh for the density of states): 2.0 min on 16 vCPUs (AMD EPYC)."]}}